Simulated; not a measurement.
{"formula": "Ce2TaWN6", "space_group": "P2_1/c", "property": "electric field gradients and quadrupole couplings", "method": {"name": "r²SCAN", "program": "dft", "known_error": "In our tests on 74 crystals, none a known magnet or with a U, 83 quadrupole couplings lay typically 10% from the measured ones, but small ones can be far off, and in four salts with nearly degenerate d orbitals Fe's Mössbauer splittings were mostly 1.6 to 3 times too large."}, "notes": ["The gradients are for atoms at rest. Vzz is the tensor's principal value of largest size. A coupling is the size of eQVzz/h, for the isotope's tabulated quadrupole moment Q (Stone, IAEA, INDC(NDS)-0833, 2021). A site's number counts its element's sites in the structure's order.", "Spin–orbit coupling is left out, which can move the gradients at and beside Ce, Ta and W. In our tests it moved some heavy elements' by next to nothing, and Bi's in Bi₂Se₃ by over half.", "We haven't compared a gradient at W with measurement, so the known error doesn't cover it.", "The gradients are those of the magnetic state, whose order, uneven filling of the orbitals or slight distortion can give a site a gradient or an asymmetry that the structure's symmetry forbids. Where it makes a site's atoms differ, the largest is given. An NQR line leaves out the hyperfine field of that order, which would split it.", "The remaining notes are on the crystal's structure and ground state.", "r²SCAN leaves the 4f electron of trivalent Ce at the Fermi level, which can make an insulator a metal. A partly filled 4f shell has several states in r²SCAN, and a calculation can end in one that is up to 0.1 eV per atom above the lowest."], "caution": "Some of these results are doubtful; see the notes after them.", "structure": {"cell": {"a": 5.554, "b": 5.651, "c": 9.655, "beta": 125.03}, "sites": [["Ce", "4e", 0.2559, 0.0483, 0.7502], ["Ta", "2a", 0, 0, 0], ["W", "2d", 0.5, 0, 0.5], ["N", "4e", 0.1661, 0.0223, 0.2532], ["N", "4e", 0.2482, 0.6968, 0.045], ["N", "4e", 0.3498, 0.2032, 0.0461]], "relaxed_in": "r²SCAN", "starting_structure": "a calculated one from the Alexandria database"}, "values": {"sites": {"Ce": {"Vzz_1e21_V_per_m2": null}, "Ta": {"Vzz_1e21_V_per_m2": -6.49, "asymmetry": 0.7, "isotope": "181Ta", "quadrupole_coupling_size_MHz": 497, "highest_NQR_line_MHz": 101}, "W": {"Vzz_1e21_V_per_m2": -8.32, "asymmetry": 0.47}, "N1": {"Vzz_1e21_V_per_m2": -1.68, "asymmetry": 0.75, "Vzz_axis": "at 15° to its shortest bond (to W)", "isotope": "14N", "quadrupole_coupling_size_MHz": 0.83, "highest_NQR_line_MHz": 0.779}, "N2": {"Vzz_1e21_V_per_m2": 2.22, "asymmetry": 0.78, "Vzz_axis": "at 87° to its shortest bond (to W)", "isotope": "14N", "quadrupole_coupling_size_MHz": 1.1, "highest_NQR_line_MHz": 1.04}, "N3": {"Vzz_1e21_V_per_m2": 2.18, "asymmetry": 0.72, "Vzz_axis": "at 89° to its shortest bond (to W)", "isotope": "14N", "quadrupole_coupling_size_MHz": 1.08, "highest_NQR_line_MHz": 1.0}}}, "ground_state": {"method": "r²SCAN", "program": "dft", "energy_above_hull_meV_per_atom": 12, "magnetic_order": "antiferromagnetic", "kind_of_order_is_decided_in_this_method": false}, "notes_on_the_results": {"notes": ["In 10²¹ V/m², Vzz comes out as −11.5 (asymmetry 0.64) at Ce. That isn't given as a value, since the f shell may be partly filled, and this calculation can't be relied on for which of its orbitals are filled.", "By Löwdin's projections, N1's p orbital along the axis of Vzz holds 1.43 electrons, and the two across it 1.35 each on average; N2's p orbital along the axis of Vzz holds 1.33 electrons, and the two across it 1.41 each on average; N3's p orbital along the axis of Vzz holds 1.33 electrons, and the two across it 1.41 each on average. These counts move charge from anions to cations, so they compare only between sites with like neighbours, and to about 0.03 electron. In our tests an imbalance of under 0.2 electron followed the gradient poorly.", "At Ta and W, a coarser mesh of k-points may change the gradient by up to a quarter, or by 0.04 × 10²¹ V/m² where it is small.", "The remaining notes are on the crystal's structure and ground state.", "The magnetic order is undecided, since the lowest states are too close to rank with confidence. DFT often gives a metal weak moments that the real one lacks, so this one's may not be real.", "Spin–orbit coupling takes the ground state's density of states at the Fermi level from 0.37 to 0.56 per eV per atom. So large a change may come from a sharp peak, and is then unreliable.", "Spin–orbit coupling takes the ground state's largest spin moment from 0.22 to 0.08 μB."]}, "run_times": {"this_property": ["r²SCAN single point with electric field gradients, 2 runs (40 atoms, spin-polarised): 89 s (120 k-points) and 3.5 min (224 k-points) on 16 vCPUs (AMD EPYC).", "r²SCAN single point (40 atoms, 210 k-points, spin-polarised): 2.9 min on 16 vCPUs (AMD EPYC).", "Together these used 2.1 vCPU-hours."]}}